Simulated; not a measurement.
{"formula": "CsNa2Ge17", "space_group": "Fd-3m", "property": "optical response and colour of a metal", "method": {"name": "r²SCAN", "program": "dft", "known_error": "In our tests on 21 metals, its reflectance near 633 nm missed the measured one by 4 percentage points in the median, but by 19 to 28 in copper, TiN and AuAl₂, and in an earlier test by 38 in VN."}, "notes": ["The spectrum is that of independent particles, without local fields or spin–orbit coupling. The free electrons' damping isn't calculated, but taken as 0.1 eV. The transitions between bands are smeared by 0.1 eV, and their lifetimes, which would smooth peaks and dips, are left out.", "A reflectance is a flat surface's at normal incidence, and the colour is that of its mirror reflection in daylight. They and ε are means over polarisations. The film is free-standing and has that mean ε, and the sunlight is AM1.5G. The sphere is far smaller than the wavelength, and a value for a range is a mean over photon energy.", "The lowest plasmon is taken as the first energy at which ε₁ rises through zero with an ε₂ under 2, or under 5 if that zero is sharp. The strongest peak of energy loss can lie far higher."], "structure": {"origin_choice": 2, "cell": {"a": 15.565}, "sites": [["Cs", "8a", 0.125, 0.125, 0.125], ["Na", "16d", 0.5, 0.5, 0.5], ["Ge", "8b", 0.375, 0.375, 0.375], ["Ge", "32e", 0.2826, 0.2826, 0.2826], ["Ge", "96g", 0.0678, 0.0678, 0.8699]], "relaxed_in": "r²SCAN", "starting_structure": "a measured one from the Crystallography Open Database"}, "values": {"unscreened_plasma_energy_of_free_electrons_eV": 2.47, "lowest_plasmon_eV": 1.36, "interband_onset_eV": null, "width_of_clear_window_above_plasmon_eV": 0.0, "reflectance_percent": {"450 nm": 48, "550 nm": 41, "633 nm": 32, "650 nm": 30}, "permittivity_at_633_nm": {"ε1": 13, "ε2": 2.8}, "interband_ε2": {"0.5 eV": 54, "0.75 eV": 20, "1 eV": 8.2, "1.25 eV": 3.9, "1.5 eV": 2.4, "2 eV": 3.2, "3 eV": 16, "5 eV": 14}, "colour_CIELAB": {"L*": 69, "a*": -4, "b*": -8, "C*": 9}, "sunlight_absorbed_by_an_opaque_piece_percent": 56, "daylight_through_a_10_nm_film_percent": 37, "absorption_of_a_small_sphere_in_water_um2_per_um3": {"400 to 700 nm": 7.1, "700 to 1350 nm": 12}, "mean_interband_ε2_from_800_to_2500_nm": 13}, "ground_state": {"method": "r²SCAN", "program": "dft", "energy_above_hull_meV_per_atom": 3, "magnetic_order": "none"}, "notes_on_the_results": {"notes": ["With the transitions between bands, the lowest plasmon lies at 1.36 eV, where the mean ε₁ rises through zero and ε₂, with the free electrons' part, is 3.2. With such a loss a zero counts only if its width is under a fifth of its energy, and this one's width is 0.26 eV, which depends on the assumed damping.", "Up to 8 eV, the mean ε₂ of the transitions between bands has local peaks of 20 at 2.8 eV and 20 at 4.3 eV. It is already over 1 at 0.3 eV, the lowest energy that is looked at, so no onset is given. It is over 1 at the plasmon, so no clear window, in which it would stay under 1, opens there.", "Between 0.5 and 5 eV, a small sphere of it in water absorbs with its most prominent peak at 1.26 eV, where its cross-section for each volume is 32 μm² per μm³ and ε is −2.7 + 4.1i. The sphere's plasmon needs ε₁ near −3.5 and a small ε₂.", "The remaining notes are on the crystal's structure and ground state.", "The ground state's Fermi level lies about 1.4 eV above a gap of about 0.4 eV, with 6 electrons between them for every 40 atoms."]}, "run_times": {"this_property": ["r²SCAN single point with independent-particle optics (40 atoms, 4×4×4 k-mesh, 528 bands, k·p interpolation between the k-points): 79 s on 16 vCPUs (AMD EPYC)."]}}